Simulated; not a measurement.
{"formula": "BiCuPtS3", "space_group": "P2_12_12_1", "property": "surface energy and band edges", "of": {"face": "(0 1 0)", "termination": "BiCuPtS3, with BiCuPtS3 at 1.94 Å beneath it as cut"}, "method": {"name": "r²SCAN on a slab, with HSE06 for the band edges that are marked so", "program": "dft", "known_error": "In our tests on ten faces, ionisation energies were on average 0.4 eV off in HSE06 and 0.8 in r²SCAN, and up to 1.1 and 1.7 too low (MgO), and seven faces' affinities 0.3 and 0.4 eV off on average, and up to 0.9 and 1.2; the surface energy is untested."}, "notes": ["The band edges are the crystal's own, and leave out the face's states in the gap.", "The cut breaks 3.2 Bi–S (2.68 Å), 3.2 Cu–S (2.28 Å) and 3.2 Pt–S (2.35 Å) bonds per nm², besides 3.2 Bi–Pt (3.16 Å) contacts, for the two new faces together.", "The slab is bare and stoichiometric. A learned potential (PET-OMat) chose its cut and starting positions, from which r²SCAN relaxed it, with its middle held. A reconstruction may have been missed.", "The remaining notes are on the crystal's structure and ground state.", "The ground state's band edges weren't searched for again with spin–orbit coupling, so its gap with that may be too wide. The ground state's two gaps alone don't show whether spin–orbit coupling has inverted the bands.", "r²SCAN puts Cu's and Ag's filled d levels too high, so such a compound's gap is typically 0.6 to 1.1 eV too narrow, and can close.", "With spin–orbit coupling a gap in r²SCAN is usually too narrow, unless the bands are inverted, so it needn't be nearer the real one than the gap without."], "caution": "Some of these results are doubtful; see the notes after them.", "structure": {"cell": {"a": 4.951, "b": 7.755, "c": 12.642}, "sites": [["Bi", "4a", 0.0901, 0.1191, 0.1307], ["Cu", "4a", 0.0226, 0.119, 0.4389], ["Pt", "4a", 0.0049, 0.6324, 0.7496], ["S", "4a", 0.2342, 0.6357, 0.9127], ["S", "4a", 0.2392, 0.1266, 0.9109], ["S", "4a", 0.2379, 0.3809, 0.704]], "relaxed_in": "r²SCAN", "starting_structure": "a calculated one from the Materials Project", "slab": {"atoms": 72, "thickness_A": 23.3, "surface_cell": {"a": 4.95, "b": 12.64, "gamma": 90.0}}}, "values": {"surface_energy_J_per_m2": 0.71, "ionisation_energy_eV": 5.24, "electron_affinity_eV": 4.56, "ionisation_energy_hse06_eV": 5.68, "electron_affinity_hse06_eV": 4.4, "gap_at_face_eV": 0.48, "empty_surface_states_below_conduction_bottom_eV": 0.19, "tensile_surface_stress_averaged_over_directions_N_per_m": 1.2, "outer_atoms_move_out_from_slab_middle_A": {"Cu": -0.4, "S": {"least": 0.01, "greatest": 0.22}, "Bi": -0.24, "Pt": -0.23}}, "ground_state": {"method": "r²SCAN", "program": "dft", "energy_above_hull_meV_per_atom": 0, "magnetic_order": "none"}, "notes_on_the_results": {"notes": ["The values leave out spin–orbit coupling, which takes the crystal's gap from 0.68 to 0.47 eV, and can move both band edges. If it inverts the bands, the real face may have states that cross the gap.", "Another cut of this face gives 0.72 J/m²."]}, "run_times": {"this_property": ["The learned potential PET-OMat, first guess at the structure, which DFT may not use (24 atoms): 7 s on 4 vCPUs (Intel Xeon).", "The learned potential PET-OMat, screening and relaxations of candidate slabs, 3 runs (at most 128 atoms): from 51 s (1 face) to 6.6 min (15 faces) on 16 vCPUs (AMD EPYC), summing to 9.1 min.", "r²SCAN relaxation in a fixed cell (24 atoms, 15 k-points, cell with vacuum, 5 steps): 37 s on 4 vCPUs (AMD EPYC).", "r²SCAN relaxation in a fixed cell, 8 runs (cell with vacuum): from 30 s (48 atoms, 10 k-points, 6 steps) to 3.3 min (120 atoms, 6 k-points, 6 steps) on 16 vCPUs, summing to 10 min.", "r²SCAN single point, 3 runs (24 atoms): from 17 s (12 k-points, cell with vacuum) to 77 s (24 k-points, cell with vacuum) on 4 vCPUs, summing to 2.2 min.", "r²SCAN single point, 13 runs: from 13 s (24 atoms, 90 k-points) to 1.9 min (72 atoms, 12 k-points, cell with vacuum) on 16 vCPUs, summing to 11 min.", "r²SCAN single point with band energies, 4 runs (cell with vacuum): from 50 s (48 atoms, 24 k-points, bands at 22 k-points) to 5.5 min (120 atoms, 12 k-points, bands at 14 k-points) on 16 vCPUs, summing to 10 min.", "r²SCAN single point with band energies, 2 runs (24 atoms, bands at 1 k-point): 28 s (54 k-points) and 29 s (48 k-points) on 4 vCPUs (AMD EPYC).", "HSE06 single point with band energies (24 atoms, 54 k-points, bands at 7 k-points): 84 s on 32 vCPUs (AMD EPYC).", "HSE06 single point, 4 runs (cell with vacuum): from 48 s (24 atoms, 12 k-points) to 9.3 min (72 atoms, 6 k-points) on 16 vCPUs (AMD EPYC), summing to 15 min.", "Together these used 16 vCPU-hours.", "These runs were for 5 cuts of its faces together."]}}